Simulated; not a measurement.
{"title": "Cl₂ breaking the Si–Si dimer bond of (*Si)₂(*SiF)SiF, on Si(100)-(2×1), with one F on each dimer atom", "sort": "cleavage of a dimer bond", "process": "chemical etching, by neutral molecules or atoms in a vacuum, with no ions, light or solvent", "equation": "(*Si)₂(*SiF)SiF + Cl₂(g) → (*Si)₂SiClF + *SiClF", "notation": "A star marks an atom that is bound to the rest of the solid, a dot a dangling bond, and (g) one molecule or atom in the gas.", "surface": "Si(100)-(2×1), with one F on each dimer atom.", "molecules": ["Cl₂, chlorine"], "series": [{"series": "A molecule breaks one of a surface atom's bonds (the proton's relay: none; the surface: Si(100)-(2×1), with one F on each dimer atom; the site: 1; the bond: to *SiF (a dimer bond); the atom's end groups: F; the atom's bonds to the solid: 3)", "what_changes": "the etchant", "here": "Cl₂"}, {"series": "A molecule breaks one of a surface atom's bonds (the etchant: Cl₂; the proton's relay: none; the atom's end groups: F; the atom's bonds to the solid: 3; the kind of bond: one to the solid)", "what_changes": "the surface and its site", "here": "Si(100)-(2×1), with one F on each dimer atom; site 1; (*Si)₂(*SiF)SiF; bond to *SiF (a dimer bond)"}, {"series": "A molecule breaks one of a surface atom's bonds (the etchant: Cl₂; the proton's relay: none; the surface: Si(100)-(2×1), with one F on each dimer atom; the site: 1; the atom's end groups at first: F; the kind of bond: one to the solid; the earlier steps' gas: F₂)", "what_changes": "the number of earlier steps on that atom", "here": "0, (*Si)₂(*SiF)SiF, bond to *SiF (a dimer bond)"}], "method": {"slab": "The slab was cut from the bulk crystal, with 7 atomic layers and an H-capped back. The lowest 2 layers and their H are held. For this record DFT relaxed all but the 32 held atoms of the slab's 80 (Si₅₆H₁₆F₈), in a periodic cell of 10.87 by 10.87 Å at 90° (1.18 nm²) that is 27.5 Å high. The cell's sides and the held atoms' places were set beforehand, with our DFT code, another plane-wave PAW code.", "dft": "Plane-wave PAW DFT in VASP 6.6.1, with a cutoff of 500 eV, a 2×2 mesh of k-points shifted from Γ by 0.5 and 0.5 of a step, Gaussian smearing of 0.01 eV and a dipole correction. Each gas is one molecule in a box, at the same cutoff. The PAW datasets are VASP's Cl_h, F_GW_new, H_GW and Si, whose projectors are applied in real space on slabs. Structures were converged on r²SCAN+rVV10's own forces, to 0.03 eV/Å unless a doubt says otherwise, by our optimiser, in which a learned potential only chooses the next point. Each energy is then a single point from a fresh start, with its total moment held at a whole number. Where a closed shell on a slab had orbitals that polarise easily, or a narrow gap, a start with opposed moments was tried too, and a triplet if that won, if the gap was narrow or, in r²SCAN+rVV10, if one atom had filled and empty levels close together. A molecule with a small gap was tried at other total moments. Other methods began from r²SCAN+rVV10's moments, and on a slab kept an open shell's total. The lowest state is given, and that search can miss a lower one. The values in HSE06-D3(BJ), rev-vdW-DF2 and RPBE are such single points on r²SCAN+rVV10's structures, and not those methods' own minima or saddles. RPBE has no dispersion term, so can put a state that dispersion binds, as it does a large adsorbed molecule, far too high. Short launches in RPBE start each run, seed its spins, and print the charges of r²SCAN+rVV10's orbitals, which they then hold still. Their energies and forces, of which VASP can warn, aren't used. HSE06's exact exchange is on VASP's coarser grid (PRECFOCK = Fast), which by an estimate puts about 1% of such cases off by 0.02 to 0.05 eV, or over 10% of a small value.", "search": "Paths were searched with the potential PET-MAD (PET-MAD-S 1.6, learned from r²SCAN without spin), with D3(BJ) added. From 1 choice of reacting atoms it relaxed 95 poses with the bonds half made, tried to climb from 5 of them to saddles, and drove the bonds from 26 other starts, and found 3 paths, repeats included. The lowest paths, if any, were then tried in DFT. Each saddle has a negative curvature in DFT, and was followed down on both sides. A lower path, or another reaction altogether, may exist. Any barrier between the gas and the path's start wasn't searched for in DFT. Beside those counts, a second search from 21 new starts, with another learned potential, offered DFT no further path. Paths that begin after some other reaction were refused. The lowest product was also sought by a second search, from new starts. Products with no other broken bond were also sought from every side of the bond. Those searches gave DFT a path over a saddle, with its top at +0.80 eV from the reactants apart in r²SCAN+rVV10. In a further try DFT led the etchant to the bond along 2 open lines, which PET-MAD had helped to choose. On a line, one of the etchant's atoms was held near points 0.2 Å apart while the rest relaxed roughly, and was then let go. Saddles were sought freely from the humps of any line that ended as asked. Of 2 starts, 2 gave the step's new bonds with no other change, and none took the etchant to another atom or bond. On 1 line of the former, the saddle that was found led elsewhere. The path that is given came from that try.", "clusters": "A value “on a cluster” is the slab's in HSE06-D3(BJ), plus the named method's less HSE06-D3(BJ)'s on H12Cl2F2Si9, which is cut from each structure around the reacting atoms, with H on its 12 cut bonds. A gas is its own cluster. Those runs are PySCF's, all-electron and scalar-relativistic (X2C), with density fitting and no counterpoise correction. The functionals are in x2c-TZVPPall with added diffuse functions, and the VV10 and rVV10 terms are evaluated on densities that were converged without them. Whatever the cluster leaves out, such as most of a molecule's binding by dispersion, stays the hybrid's. As a test of the cut, the change from r²SCAN+rVV10 to HSE06-D3(BJ) in the barrier differs by 0.01 eV between cluster and slab, or 2% of that value. In six steps of deposition, ωB97M-V's values on a cluster lay a mean 0.07 eV (6%) from its values on the whole slab in our DFT code, mostly binding more, and 0.19 eV (25%) for one adsorption.", "zero_point_terms": "They are harmonic, from the vibrations of 10 atoms at and around the reacting bonds, with all the others held. DFT's are from central differences of 0.03 Å, which soften the turning of an X–H, so that a free H₂'s or HF's reads up to about 200i cm⁻¹. "}, "known_errors": ["Where 17 saddles from the same search were set against experiments, mostly for small molecules on silicon and metals, r²SCAN+rVV10's energy from the gas was off by 0.38 eV on average (70% of their mean size), and too low in 16. Against seven measured activation energies of eliminations from silanes, halodisilanes and germanes in the gas, r²SCAN+rVV10 with zero-point terms was off by 0.18 eV on average (8%), and missed our mark on the changes between like reactions (0.28 eV off, or about 100% of their mean size). On those molecules ωB97M-V (7%) and CCSD(T) (5%) met our marks. The highest step of one atom's removal didn't predict the measured activation energies of eight whole etches of Si and SiO₂, and missed our mark. Three of those, all by halogens or their atoms, had a stage for which no path to a stable product was found, and the other five were off by 0.8 eV on average (about 80%). These checks, and any counts of repeated searches, are from calculations in our DFT code, another code. The quickest 26 of 28 steps that were searched afresh in both codes had the same sort of outcome, though in one a search found only a part of the path. Their r²SCAN+rVV10 barriers and other energies differed by a mean 0.018 eV (under 2%), and by at most 0.05 eV but for two reaction energies (0.13 and 0.28 eV), whose searches probably found different products. The other 2 weren't compared.", "In a random 44 steps with a whole barrier, a harder search from another seed moved that by a mean 0.04 eV (3%), and lowered no highest saddle by over 0.05 eV, but in two it found only a barrier 0.3 or 0.5 eV (5 or 48%) higher. Of eight with a partial or stray path, it lowered one by 1.05 eV (75% of those barriers' mean). Of 11 with no barrier, it gave a saddle in one. ", "Energies are electronic ones, extrapolated to no smearing, with no zero-point, thermal or entropy terms and no spin–orbit coupling. They hold for this slab and coverage, and the slab's size wasn't varied for this case."], "doubts": ["In this step both of the molecule's halves form new bonds. A step in which one atom is taken and the rest escapes as a radical wasn't searched, and may be easier."], "reacting_bonds": {"mechanism_searched": "The reacting Si atom gains Cl, and the Si atom from which it parts gains Cl.", "site_and_mechanism": "directly", "bonds_to_form": ["Si49–Cl81", "Si52–Cl82"], "bonds_to_break": ["Cl81–Cl82", "Si49–Si52"]}, "outcome": "One saddle was found on the path. A free etchant may well be drawn to another atom first. At the saddle the atoms of one new bond are still 4.6 Å apart. The molecule's second half reaches its atom only as the structure relaxes, on a stretch where no other spin state was tried. It may well land elsewhere, or escape.", "values": [{"quantity": "barrier", "definition": "The energy of the saddle less that of the path's start.", "eV": {"r²SCAN+rVV10": 0.34, "HSE06-D3(BJ)": 0.54, "rev-vdW-DF2": 0.25, "RPBE": 0.53, "ωB97M-V on a cluster": 0.8}, "agreement": "The slab's 3 methods with dispersion span 0.29 eV, or 85% of r²SCAN+rVV10's value.", "zero_point_term_to_add_eV": {"r²SCAN+rVV10": -0.01}}, {"quantity": "saddle's energy from the gas", "definition": "The energy of the saddle less that of the reactants apart. It's negative where the saddle lies below the gas's level.", "eV": {"r²SCAN+rVV10": 0.11, "HSE06-D3(BJ)": 0.33, "rev-vdW-DF2": 0.06, "RPBE": 0.71, "ωB97M-V on a cluster": 0.6}, "agreement": "The slab's 3 methods with dispersion agree on the sign, and span 0.27 eV, or 245% of r²SCAN+rVV10's value. RPBE, without dispersion, has the same sign as r²SCAN+rVV10.", "zero_point_term_to_add_eV": {"r²SCAN+rVV10": 0.0}}, {"quantity": "reverse barrier", "definition": "The energy of the saddle less that of the path's end.", "eV": {"r²SCAN+rVV10": 3.92, "HSE06-D3(BJ)": 3.94, "rev-vdW-DF2": 3.47, "RPBE": 3.22, "ωB97M-V on a cluster": 4.36}, "agreement": "The slab's 3 methods with dispersion span 0.47 eV, or 12% of r²SCAN+rVV10's value.", "zero_point_term_to_add_eV": {"r²SCAN+rVV10": -0.05}}, {"quantity": "largest rise", "definition": "Each method's own largest rise from one state to a later one, between the reactants and the products, among the states that it calculated. In r²SCAN+rVV10 it's from the path's start to the saddle.", "eV": {"r²SCAN+rVV10": 0.34, "HSE06-D3(BJ)": 0.54, "rev-vdW-DF2": 0.25, "RPBE": 0.71, "ωB97M-V on a cluster": 0.8}, "agreement": "The slab's 3 methods with dispersion span 0.29 eV, or 85% of r²SCAN+rVV10's value.", "zero_point_term_to_add_eV": {"r²SCAN+rVV10": -0.01}}, {"quantity": "adsorption energy", "definition": "The energy of the path's start less that of the reactants apart. It's negative where the gas binds, before it reacts. Only places near the reacting sites were searched.", "eV": {"r²SCAN+rVV10": -0.23, "HSE06-D3(BJ)": -0.21, "rev-vdW-DF2": -0.19, "RPBE": 0.18, "ωB97M-V on a cluster": -0.2}, "agreement": "The slab's 3 methods with dispersion agree on the sign, and span 0.04 eV, or 17% of r²SCAN+rVV10's value. RPBE, without dispersion, has the opposite sign to r²SCAN+rVV10.", "zero_point_term_to_add_eV": {"r²SCAN+rVV10": 0.01}}, {"quantity": "reaction energy", "definition": "The energy of the path's end less that of the reactants apart. It's negative where the step releases energy. The product is the minimum in which this path ends, and may not be the lowest.", "eV": {"r²SCAN+rVV10": -3.81, "HSE06-D3(BJ)": -3.62, "rev-vdW-DF2": -3.41, "RPBE": -2.51, "ωB97M-V on a cluster": -3.76}, "agreement": "The slab's 3 methods with dispersion agree on the sign, and span 0.40 eV, or 10% of r²SCAN+rVV10's value. RPBE, without dispersion, has the same sign as r²SCAN+rVV10.", "zero_point_term_to_add_eV": {"r²SCAN+rVV10": 0.05}}], "rate_constants": {"about": "log₁₀ of rates in s⁻¹ over one saddle at one site, by harmonic transition-state theory. Each takes its method's energies, and r²SCAN+rVV10's quantum vibrations of the atoms that the zero-point terms cover, with those under 50 cm⁻¹ raised to that. The spread is that of the methods with dispersion. It isn't the whole error, since tunnelling, other paths, anharmonic motion and the other atoms' entropy are left out. None is given where a barrier is too low for the theory, or from a molecule that the method binds by under 3kT. They haven't been checked against measurements, and aren't rates of growth or etching.", "tables": [{"of": "From the gas over the saddle. It's for a free site and an ideal gas at 1 Torr, and holds while adsorbed molecules mostly desorb again. None is given where they would mostly fill the site.", "rates": [{"celsius": 25, "log10_per_second": {"r²SCAN+rVV10": -0.2, "HSE06-D3(BJ)": -3.8, "rev-vdW-DF2": 0.7, "RPBE": -10.2, "ωB97M-V on a cluster": -8.3}, "spread_in_decades": 9.0}, {"celsius": 250, "log10_per_second": {"r²SCAN+rVV10": 1.0, "HSE06-D3(BJ)": -1.1, "rev-vdW-DF2": 1.5, "RPBE": -4.7, "ωB97M-V on a cluster": -3.7}, "spread_in_decades": 5.2}, {"celsius": 600, "log10_per_second": {"r²SCAN+rVV10": 1.7, "HSE06-D3(BJ)": 0.5, "rev-vdW-DF2": 2.0, "RPBE": -1.7, "ωB97M-V on a cluster": -1.1}, "spread_in_decades": 3.1}]}, {"of": "From the path's start over the saddle. The molecule can desorb instead, so this doesn't rank gases by how readily they react.", "rates": [{"celsius": 25, "log10_per_second": {"r²SCAN+rVV10": 6.0, "HSE06-D3(BJ)": 2.7, "rev-vdW-DF2": 7.6, "RPBE": null, "ωB97M-V on a cluster": -1.7}, "spread_in_decades": 9.3}, {"celsius": 250, "log10_per_second": {"r²SCAN+rVV10": 8.4, "HSE06-D3(BJ)": 6.6, "rev-vdW-DF2": 9.4, "RPBE": null, "ωB97M-V on a cluster": 4.1}, "spread_in_decades": 5.3}]}, {"of": "Backwards from the path's end over the saddle.", "rates": [{"celsius": 25, "log10_per_second": {"r²SCAN+rVV10": -52.9, "HSE06-D3(BJ)": -53.3, "rev-vdW-DF2": -45.3, "RPBE": -41.0, "ωB97M-V on a cluster": -60.3}, "spread_in_decades": 15.0}, {"celsius": 250, "log10_per_second": {"r²SCAN+rVV10": -24.5, "HSE06-D3(BJ)": -24.7, "rev-vdW-DF2": -20.2, "RPBE": -17.7, "ωB97M-V on a cluster": -28.7}, "spread_in_decades": 8.5}, {"celsius": 600, "log10_per_second": {"r²SCAN+rVV10": -9.4, "HSE06-D3(BJ)": -9.5, "rev-vdW-DF2": -6.8, "RPBE": -5.3, "ωB97M-V on a cluster": -11.9}, "spread_in_decades": 5.1}]}]}, "notes": ["A separate search over sites and conformers found no product of this equation alone that lies more than 0.05 eV below this path's."], "states": {"about": "All of these are r²SCAN+rVV10's, unless a key names another method. An atom's number is its place in the cell, and a bonded neighbour is any atom within about 1.3 times the sum of the covalent radii, which at a saddle can be a mere contact. Energies count from the surface before the step, with any arriving gas far away. An imaginary wavenumber is from DFT's curvature along a direction that the optimiser's model gave, so its size is roughly a lower limit. A slab's gap and edges are those of the whole thin slab at its k-points, surface states and underside included, so they aren't the material's own. Those points omit Γ, so they can overstate even the slab's gap, and serve only to compare states. Where a molecule has no bound empty level, its LUMO is a state of its box. The dipole is the whole cell's, and is positive where its positive end is on top. Bader's charges are left out where their basins were doubtful, and on a slab with covalent bonds between like atoms, where their signs can mislead. Hirshfeld's are on another scale, and are usually several times smaller. ", "in_order": [{"state": "the surface before the step", "is": "a minimum", "lengths_Å": {"Si49–Si52": 2.42}, "bonded_neighbours_Å": {"Si49": "F73 1.60, Si41 2.35, Si48 2.35, Si52 2.42", "Si52": "F76 1.60, Si44 2.35, Si43 2.35, Si49 2.42"}, "hirshfeld_charges_e": {"Si49": 0.19, "Si52": 0.19}, "gap_eV": {"r²SCAN+rVV10": 1.43, "HSE06-D3(BJ)": 1.88}, "band_edges_from_the_vacuum_eV": {"r²SCAN+rVV10": {"highest_filled": -6.77, "lowest_empty": -5.34}, "HSE06-D3(BJ)": {"highest_filled": -7.13, "lowest_empty": -5.25}}, "dipole_e_Å": -1.02}, {"state": "the arriving gas", "is": "a molecule of Cl₂", "lengths_Å": {"Cl81–Cl82": 1.99}, "bonded_neighbours_Å": {"Cl81": "Cl82 1.99", "Cl82": "Cl81 1.99"}, "hirshfeld_charges_e": {"Cl81": 0.0, "Cl82": 0.0}, "homo_lumo_gap_eV": {"r²SCAN+rVV10": 3.5, "HSE06-D3(BJ)": 4.8}}, {"state": "the path's start", "is": "a minimum", "energy_eV": -0.23, "lengths_Å": {"Si49–Cl81": 3.88, "Si52–Cl82": 4.45, "Cl81–Cl82": 1.99, "Si49–Si52": 2.43}, "bonded_neighbours_Å": {"Si49": "F73 1.60, Si41 2.35, Si48 2.36, Si52 2.43", "Si52": "F76 1.60, Si44 2.35, Si43 2.36, Si49 2.43", "Cl81": "Cl82 1.99", "Cl82": "Cl81 1.99"}, "hirshfeld_charges_e": {"Si49": 0.18, "Si52": 0.18, "Cl81": 0.04, "Cl82": 0.02}, "gap_eV": {"r²SCAN+rVV10": 1.42, "HSE06-D3(BJ)": 1.88}, "dipole_e_Å": -0.93}, {"state": "the saddle", "is": "a saddle", "energy_eV": 0.11, "lengths_Å": {"Si49–Cl81": 2.64, "Si52–Cl82": 4.6, "Cl81–Cl82": 2.13, "Si49–Si52": 2.66}, "angles_deg": {"Cl82–Cl81–Si49": 149, "Si52–Si49–Cl81": 60, "Cl81–Cl82–Si52": 17, "Si49–Si52–Cl82": 73}, "bonded_neighbours_Å": {"Si49": "F73 1.60, Si48 2.36, Si41 2.37, Cl81 2.64", "Si52": "F76 1.61, Si43 2.36, Si44 2.37, Cl81 2.64", "Cl81": "Cl82 2.13, Si52 2.64, Si49 2.64", "Cl82": "Cl81 2.13"}, "hirshfeld_charges_e": {"Si49": 0.19, "Si52": 0.19, "Cl81": 0.07, "Cl82": -0.05}, "gap_eV": {"r²SCAN+rVV10": 1.17, "HSE06-D3(BJ)": 1.7}, "dipole_e_Å": -1.06}, {"state": "the path's end", "is": "a minimum", "energy_eV": -3.81, "lengths_Å": {"Si49–Cl81": 2.03, "Si52–Cl82": 2.03, "Cl81–Cl82": 3.2, "Si49–Si52": 4.41}, "bonded_neighbours_Å": {"Si49": "F73 1.62, Cl81 2.03, Si41 2.36, Si48 2.36", "Si52": "F76 1.61, Cl82 2.03, Si43 2.35, Si44 2.35", "Cl81": "Si49 2.03", "Cl82": "Si52 2.03"}, "hirshfeld_charges_e": {"Si49": 0.25, "Si52": 0.25, "Cl81": -0.06, "Cl82": -0.06}, "gap_eV": {"r²SCAN+rVV10": 1.46, "HSE06-D3(BJ)": 1.92}, "dipole_e_Å": -0.86}]}, "structures": {"about": "Positions in Å of the reacting groups and the atoms that hold them, with the vacuum along +z. The minima and saddles are r²SCAN+rVV10's. The slab is periodic in its plane, so two bonded atoms may be printed a cell apart.", "the path's start": "Si41 4.14 6.74 13.71; Si43 4.02 1.42 13.75; Si44 6.73 4.14 13.71; Si48 1.42 4.02 13.73; Si49 3.22 4.94 14.93; Si52 4.95 3.23 14.93; F73 2.81 5.40 16.41; F76 5.43 2.85 16.41; Cl81 2.67 2.73 18.07; Cl82 4.00 1.54 18.94", "the saddle": "Si41 4.17 6.71 13.68; Si43 4.02 1.41 13.76; Si44 6.71 4.17 13.68; Si48 1.41 4.01 13.76; Si49 3.15 5.02 15.01; Si52 5.03 3.14 15.00; F73 2.66 5.89 16.26; F76 5.90 2.62 16.24; Cl81 3.16 3.14 16.86; Cl82 2.37 2.36 18.68", "the path's end": "Si41 4.15 6.78 13.73; Si43 4.01 1.37 13.72; Si44 6.78 4.15 13.72; Si48 1.38 4.01 13.74; Si49 2.51 5.65 14.99; Si52 5.63 2.53 14.97; F73 1.37 6.79 15.08; F76 6.77 1.41 15.20; Cl81 2.86 5.31 16.96; Cl82 5.11 3.03 16.87"}, "run_times": ["search for the step's paths with the learned potential PET-MAD and D3(BJ) (82 atoms): 5,297 s on 16 vCPUs (AMD EPYC).", "starts for a second search with the learned potential PET-MAD and D3(BJ) (82 atoms): 206 s on 8 vCPUs (AMD EPYC).", "searches for saddles and their ends with a learned potential, and not DFT (82 atoms): 280 s on one shared H100.", "search for the lowest product with the learned potential PET-MAD and D3(BJ) (82 atoms): 164 s on 16 vCPUs (Intel Xeon).", "first guesses at the step's saddles with the learned potential PET-MAD and D3(BJ) (82 atoms): 161 s on 16 vCPUs (Intel Xeon).", "relaxations with a learned potential, and not DFT (82 atoms): 19 s on one shared H100.", "checks of the proposed structures with the learned potential PET-MAD and D3(BJ) (82 atoms): 19 s on 8 vCPUs (Intel Xeon).", "search for open lines to the bond with the learned potential PET-MAD and D3(BJ) (82 atoms): 560 s on 16 vCPUs (Intel Xeon).", "search for an intact product with the learned potential PET-MAD and D3(BJ) (82 atoms): 163 s on 16 vCPUs (Intel Xeon).", "single points of a molecule or a capped cluster in HSE06-D3(BJ), ωB97M-V, r²SCAN+rVV10, in a triple-zeta basis, in PySCF, 4 runs (23 to 25 atoms): 293 to 398 s each on 16 vCPUs (AMD EPYC, Intel Xeon).", "single points of a molecule or a capped cluster in HSE06-D3(BJ), ωB97M-V, r²SCAN+rVV10, in a triple-zeta basis, in PySCF (2 atoms): 11 s on 8 vCPUs (Intel Xeon)."]}